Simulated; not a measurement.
{"formula": "C5H6Cl2GaN", "space_group": "P-1", "property": "spin–orbit splittings at the band edges", "method": {"name": "r²SCAN with spin–orbit coupling", "program": "dft", "known_error": "In our tests on 11 semiconductors with no atom heavier than tellurium, r²SCAN's split-off energies were typically 5% under the measured ones (in Carrier and Wei, arXiv:cond-mat/0403409), while its gaps are usually too narrow, and its spin splittings have had only one test against measurement (Sakano et al., arXiv:1205.3005)."}, "notes": ["The bands, and so the gap, were made self-consistent with spin–orbit coupling, with no atom moved.", "The crystal has an inversion, which with time reversal keeps every level twofold, so no band's spins are split.", "Coordinates of k are in the reciprocal axes of the conventional cell.", "The remaining notes are on the crystal's structure and ground state.", "In a crystal of molecules, the gap in r²SCAN+rVV10 was typically 35 to 45% narrower than by G₀W₀ in our tests."], "values": {"r²SCAN_gap_without_the_coupling_eV": 4.06, "r²SCAN_gap_with_the_coupling_eV": 4.05, "valence_top_at": "near k = (0.25, −0.33, 0.5)", "conduction_bottom_at": "zone-boundary point k = (0.5, 0, 0)", "valence_spin_splitting_meV": 0, "valence_spin_splitting_coefficient_α_eV_Å": 0, "conduction_spin_splitting_meV": 0, "conduction_spin_splitting_coefficient_α_eV_Å": 0}, "structure": {"cell": {"a": 7.838, "b": 8.338, "c": 13.218, "alpha": 87.52, "beta": 74.85, "gamma": 65.47}, "sites": [["N", "2i", 0.1294, 0.081, 0.1313], ["N", "2i", 0.2349, 0.5396, 0.6608], ["H", "2i", -0.0047, 0.6804, 0.6042], ["H", "2i", 0.0369, 0.9361, 0.246], ["H", "2i", 0.1311, 0.6258, 1.0127], ["H", "2i", 0.1393, 0.8742, 0.5042], ["H", "2i", 0.2021, 0.2354, 0.0164], ["H", "2i", 0.2096, 0.2765, 0.8134], ["H", "2i", 0.3022, 0.9348, 0.7714], ["H", "2i", 0.3881, 0.7091, 0.9031], ["H", "2i", 0.3543, 0.4031, 0.3827], ["H", "2i", 0.4705, 0.8339, 0.5113], ["H", "2i", 0.4836, 0.4116, 0.7117], ["H", "2i", 0.475, 0.9436, 0.9123], ["Ga", "2i", 0.1138, 0.3803, 0.7296], ["Ga", "2i", 0.3971, 0.9684, 0.1496], ["C", "2i", 0.0074, 0.9669, 0.8102], ["C", "2i", 0.0857, 0.2011, 0.0601], ["C", "2i", 0.099, 0.722, 0.9547], ["C", "2i", 0.1389, 0.6668, 0.6043], ["C", "2i", 0.195, 0.8945, 0.8206], ["C", "2i", 0.2195, 0.7746, 0.5498], ["C", "2i", 0.2419, 0.7695, 0.8936], ["C", "2i", 0.4041, 0.7509, 0.5534], ["C", "2i", 0.4136, 0.5155, 0.6646], ["C", "2i", 0.5024, 0.6193, 0.6116], ["Cl", "2i", 0.1343, 0.226, 0.5923], ["Cl", "2i", 0.195, 0.4388, 0.2108], ["Cl", "2i", 0.35, 0.9801, 0.3212], ["Cl", "2i", 0.4817, 0.6928, 0.0962]], "relaxed_in": "r²SCAN+rVV10", "starting_structure": "a measured one from the Crystallography Open Database"}, "ground_state": {"method": "r²SCAN+rVV10", "program": "dft", "energy_above_hull_meV_per_atom": 180, "magnetic_order": "none"}, "notes_on_the_results": {"notes": ["Without the coupling, neither edge is a threefold level that lies clear of the other bands, so no split-off energy is given.", "The remaining notes are on the crystal's structure and ground state.", "Its volume ends 5% smaller than in the measured structure from which it began. The calculation leaves out thermal and zero-point expansion."]}, "run_times": {"this_property": ["r²SCAN single point, 2 runs (60 atoms): 12 s (18 k-points) and 32 s (75 k-points) on 16 vCPUs (AMD EPYC).", "r²SCAN single point with band energies, 3 runs (60 atoms, 18 k-points): from 15 s (bands at 15 k-points) to 28 s (bands at 70 k-points) on 16 vCPUs (AMD EPYC), summing to 70 s.", "r²SCAN+SOC single point with band energies (60 atoms, 18 k-points, with a search for the band edges over many further k-points): 35 s on 16 vCPUs (AMD EPYC).", "Together these used 40 vCPU-minutes."]}}